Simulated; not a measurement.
{"formula": "LaIr3", "space_group": "R-3m", "property": "relaxed structure and ground state", "method": {"name": "PBE", "program": "dft", "in_general": "The crystal is relaxed with density functional theory in a plane-wave PAW code, using PBE, a GGA functional, with spin. DFT starts from a learned potential's guess (PET-MAD or PET-OMat) where that lies near the starting structure, and from the starting structure too where the guess goes far. A few collinear magnetic orders are tried wherever a moment survives, and the relaxation keeps the starting symmetry unless such an order lowers it. All this is at 0 K, for perfectly ordered crystals, without zero-point energy, spin–orbit coupling, a Hubbard U or long-range dispersion forces."}, "values": {"volume_Å3_per_atom": 18.81, "density_g_per_cm3": 15.79, "formation_energy_eV_per_atom": -0.519, "band_gap_eV": 0.0, "magnetic_order": "none"}, "structure": {"cell": {"a": 5.413, "c": 26.69}, "sites": [["La", "3a", 0, 0, 0], ["La", "6c", 0, 0, 0.1396], ["Ir", "3b", 0, 0, 0.5], ["Ir", "6c", 0, 0, 0.3315], ["Ir", "18h", 0.1643, 0.8357, 0.4135]], "relaxed_in": "PBE", "starting_structure": "a calculated one from the Materials Project", "before_relaxation": {"space_group": "R-3m", "cell": {"a": 5.393, "c": 26.583}, "sites": [["La", "3a", 0, 0, 0], ["La", "6c", 0, 0, 0.1396], ["Ir", "3b", 0, 0, 0.5], ["Ir", "6c", 0, 0, 0.3313], ["Ir", "18h", 0.1641, 0.8359, 0.4134]]}}, "notes_on_the_results": {"notes": ["Relaxed LaIr₃: space group R-3m, 12 atoms in the primitive cell, 18.81 Å³ per atom, 15.79 g/cm³", "Neighbours: La1 has 18 Ir (6 at 3.13 and 12 at 3.45 Å) and 2 La at 3.73 Å. La2 has 12 Ir (6 at 3.14, 3 at 3.21 and 3 at 3.42 Å) and 4 La (3 at 3.44 and 1 at 3.73 Å). Ir1 has 6 Ir at 2.78 Å and 6 La at 3.21 Å [icosahedron]. Ir2 has 9 Ir (3 at 2.62, 3 at 2.68 and 3 at 3.13 Å) and 3 La at 3.13 Å. Ir3 has 7 Ir at 2.62 to 2.78 Å and 5 La (2 at 3.14, 1 at 3.42 and 2 at 3.45 Å) [icosahedron].", "Formation energy: −0.519 eV per atom, from double hcp La (space group P6_3/mmc) and fcc Ir (space group Fm-3m).", "Magnetism: no moments. No lower state came from starting with parallel or opposed spins.", "Band gap (PBE): none, so it is a metal. The density of states at the Fermi level, averaged over about 0.1 eV, is 0.93 per eV per atom."]}, "run_times": {"this_calculation": ["PBE single point, 18 runs (12 atoms): from 7 s (49 k-points, spin-polarised) to 26 s (196 k-points, spin-polarised, light settings) on 4 vCPUs (AMD EPYC), summing to 4.8 min.", "PBE single point, 3 runs (12 atoms, 196 k-points, spin-polarised, light settings): 16 to 61 s each on 16 vCPUs (Intel Xeon), summing to 98 s.", "PBE relaxation (12 atoms, 196 k-points, 4 steps): 15 s on 4 vCPUs (AMD EPYC).", "PBE single point with band energies (12 atoms, 242 k-points, bands at 98 k-points): 16 s on 4 vCPUs (AMD EPYC).", "Together these used 47 vCPU-minutes."]}}